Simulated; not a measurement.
{"formula": "InGaAs2", "space_group": "P-4m2", "property": "point defect", "of": {"defect": "As on In's site"}, "method": {"name": "r²SCAN+rVV10 supercell at one k-point, searched from several starting structures in PBEsol, corrected for its size, and set against HSE06's band edges", "program": "VASP 6.6.1, with our DFT code for the band edges and the permittivity, and pydefect 0.10.1 for the correction", "known_error": "This sort of defect wasn't checked systematically, but donors' levels deeper than 0.1 eV were 0.4 eV from measured ones on average, and anion vacancies' 0.6 eV; formation energies were 0.5 eV off for Schottky and Frenkel pairs, nearly all in halides, and a like calculation of neutral oxygen vacancies was 0.8 eV off."}, "notes": ["Only the nearest neighbours are listed, so longer bonds may be left out."], "caution": "Some of these results are doubtful; see the notes after them.", "structure": {"cell": {"a": 4.136, "c": 5.898}, "sites": [["In", "1a", 0, 0, 0], ["Ga", "1c", 0.5, 0.5, 0.5], ["As", "2g", 0, 0.5, 0.2702]], "relaxed_in": "r²SCAN+rVV10", "starting_structure": "a calculated one from the Materials Project"}, "values": {"host_band_gap_eV": 0.7, "stable_charges": [2, 1, 0], "further_charges_may_be_stable": true, "transition_levels": [{"charges": "+2/+1", "above_valence_band_eV": 0.23, "below_conduction_band_eV": 0.47}, {"charges": "+1/0", "above_valence_band_eV": 0.59, "below_conduction_band_eV": 0.12}], "formation_energy_with_fermi_level_at_valence_band_top_eV": {"+2": 0.55, "+1": 0.78, "0": 1.37}, "formation_energy_with_fermi_level_in_mid_gap_eV": 1.13, "growth_for_these_energies": {"favours_the_defect": "most", "chemical_potentials_from_elements_at_0_K_eV": {"As": 0.0, "In": -0.72}, "in_equilibrium_with": ["the phases into which the crystal would decompose, in its place", "elemental As", "solid GaAs from the Materials Project"]}, "opposite_growth": {"chemical_potentials_from_elements_at_0_K_eV": {"As": -0.72, "In": 0.0}, "in_equilibrium_with": ["the phases into which the crystal would decompose, in its place", "elemental In", "solid GaAs from the Materials Project"], "adds_to_formation_energy_eV": 1.44}, "unpaired_electrons": {"+2": 0, "+1": 1, "0": 0}, "capture_of_a_carrier": {"charge_before": 2, "captures": "electron", "zero_phonon_line_eV": 0.47, "relaxation_energy_eV": 0.17, "mean_phonon_energy_meV": 21, "huang_rhys_factor": 7.9, "classical_barrier_to_nonradiative_capture_eV": 0.14, "emission_peak_if_radiative_eV": 0.3, "emission_width_at_300_K_eV": 0.23}}, "ground_state": {"method": "r²SCAN+rVV10", "program": "our DFT code", "energy_above_hull_meV_per_atom": 23, "magnetic_order": "none"}, "notes_on_the_results": {"notes": ["Charges from +2 to 0 were calculated, in a supercell of 48 atoms whose images lie 11.0 Å apart. There, at one mean-value k-point, away from Γ, VASP relaxed eight defect structures with PBEsol, and then, with r²SCAN+rVV10, the best at each charge that the defect held. A relaxation stops, often at its first step in the second functional, once it is predicted to gain under 4 meV more in the first or 8 meV in the second, and that gain is counted. One that runs out of steps may have up to 50 meV left. The size correction (after Kumagai and Oba) uses a static permittivity of 14.7 to 15.3 by axis. Across a direct gap of only 0.37 eV that permittivity may be too large, and so the correction too small.", "Aligned by the mean electrostatic potential, HSE06's valence-band top lies 0.15 eV below r²SCAN+rVV10's, and its conduction-band bottom 0.21 eV above r²SCAN+rVV10's, whose gap is 0.34 eV with the supercell's settings. Unless it is said below, a deep level stays put while those edges move, so its depth changes by that edge's shift.", "At a charge of +2, it has 4 As at 2.49 Å, where In had 4 As at 2.61 Å. At a charge of +1, with one unpaired electron and 75% of the atoms' spin on five As, it has 4 As at 2.54 Å, where In had 4 As at 2.61 Å. At a charge of 0, it has 4 As at 2.59 to 2.62 Å, where In had 4 As at 2.61 Å.", "These energies put the crystal 23 meV per atom above its competing phases of other formulas, which is within the functional's error, so it is taken as level with them, which narrows the chemical potentials' range or fixes them.", "At a charge of +2 the defect can capture an electron from the conduction-band bottom, which frees 0.47 eV. The atoms then move, by 2.1 amu^½ Å in mass-weighted distance, and give 0.17 eV to phonons, so the emission peaks at 0.30 eV. Of that relaxation, 0.02 eV is the correction for the cell's size, mostly for the ions' polarisation beyond it. The motion and its forces are only those within the cell. By the forces that set off that motion, the phonons' mean energy is 21 meV, and so the Huang–Rhys factor is 7.9. That makes the band 0.14 eV wide at half its height in the cold, and 0.23 eV at 300 K. The two states' parabolas cross 0.14 eV up, which is the classical barrier to capture without light. Any error in HSE06's gap passes into these energies. Stiff modes rule the phonons' mean energy, so the Huang–Rhys factor is a lower bound. In our tests in GaN, this method's emission peaks were 0.15 to 0.9 eV too low.", "No run was made at a negative charge, since the search stops where PBEsol shows no level of the defect's own for more electrons, so such a state isn't ruled out. That near the valence-band top, and at so high a charge, (+2/+1) may not lie in the gap at all, given the error of the correction for the cell's size.", "The remaining notes are on the crystal's structure and ground state.", "Another structure of this formula, one from Alexandria in space group I-42d, lies 15 meV per atom below the crystal.", "In r²SCAN+rVV10, a gap as narrow as this crystal's is often half the real one, or less."]}, "run_times": {"this_property": ["Our DFT code, r²SCAN single point, 2 runs (4 atoms): 5 s (96 k-points) and 10 s (392 k-points) on 4 vCPUs (AMD EPYC).", "Our DFT code, r²SCAN single point with band energies, 4 runs (4 atoms): from 6 s (216 k-points, bands at 3 k-points) to 14 s (216 k-points, bands at 138 k-points) on 4 vCPUs (AMD EPYC), summing to 34 s.", "Our DFT code, HSE06 single point with band energies (4 atoms, 245 k-points, bands at 1 k-point): 33 s on 16 vCPUs (AMD EPYC).", "Our DFT code, r²SCAN DFPT Γ-point phonons, permittivity and Born charges with their ground state (4 atoms, 392 k-points, further k-points of its own for the field's response): 38 s on 16 vCPUs (AMD EPYC).", "pydefect, finite-size charge corrections, 7 runs: 2 to 3 s each on 4 vCPUs (AMD EPYC), summing to 17 s.", "Its runs, timed or not, include those on the perfect crystal, and any on an element, but not those behind its hull of competing phases."]}}